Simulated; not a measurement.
{"formula": "Ba2CuUO6", "space_group": "I4/mmm", "property": "relaxed structure and formation energy", "method": {"name": "r²SCAN", "program": "dft", "known_error": "On compounds of Pa to Cm in our tests, with or without rVV10, it missed over 50 measured formation enthalpies by 0.07 to 0.08 eV per atom and 147 volumes by 2.2% on average. Its competing phases and elements may have used any of our builds. Put on one zero, their energies agreed within 0.13 meV per atom in nine of ten, but about one magnetic run in fifty ended in another state."}, "notes": ["A learned potential took the relaxation's first steps, and DFT finished it. No distortion of lower symmetry was looked for, except any that an order of spins or orbitals brings, so the crystal may be unstable against one.", "The values with spin–orbit coupling rest on a further run, with no atom moved and the spins started along c. All the others leave it out. With Pa to Cm we haven't tested the coupling's effect on the formation energy against measurement, and it can differ much between functionals and between programs.", "The hull is built from a list of measured and predicted phases of these elements, in the same method. Most of those were relaxed by a learned potential and then loosely by DFT, which in a few left the potential's cell as it was.", "In our tests the cohesive energies of 22 transition metals missed by 0.4 eV per atom on average, and a compound carries its elements' errors in proportion.", "In our tests the cohesive energies of Th to Cm missed by up to 1 eV per atom.", "A label such as O1 counts that element's sites, in the structure's order.", "The formation energy is relative to bcc Ba, fcc Cu, α-U and O₂ molecules.", "Uranium has no stable isotope, so this crystal is radioactive.", "Its gap is called direct or indirect in the zone of the magnetic cell, which is twice as large as the crystal's primitive cell and folds its bands.", "With spin–orbit coupling a gap in r²SCAN is usually too narrow, so it needn't be nearer the real one than the gap without.", "r²SCAN can choose the wrong magnetic order, or give one to a crystal that really has none."], "caution": "Some of these results are doubtful; see the notes after them.", "structure": {"cell": {"a": 5.769, "c": 8.93}, "sites": [["Ba", "4d", 0, 0.5, 0.25], ["Cu", "2a", 0, 0, 0], ["U", "2b", 0, 0, 0.5], ["O", "4e", 0, 0, 0.2733], ["O", "8h", 0.2421, 0.2421, 0]], "relaxed_in": "r²SCAN", "before_relaxation": {"source": "a calculated one from the Materials Project", "space_group": "I4/mmm", "cell": {"a": 5.808, "c": 9.132}, "sites": [["Ba", "4d", 0, 0.5, 0.25], ["Cu", "2a", 0, 0, 0], ["U", "2b", 0, 0, 0.5], ["O", "4e", 0, 0, 0.2762], ["O", "8h", 0.243, 0.243, 0]]}}, "values": {"formation_energy_eV_per_atom": -2.832, "energy_above_hull_meV_per_atom": 21, "cohesive_energy_eV_per_atom": 5.88, "band_gap_eV": 1.28, "gap_is_direct": false, "least_direct_gap_eV": 1.33, "density_g_per_cm3": 7.51, "volume_Å3_per_atom": 14.86, "magnetic_order": "antiferromagnetic", "kind_of_order_is_decided_in_this_method": true, "net_moment_μB_per_formula_unit": 0.0, "formation_energy_with_spin_orbit_eV_per_atom": -2.859, "band_gap_with_spin_orbit_eV": 1.16, "dimensions_of_bonding": 3, "is_polar": false, "nearest_neighbours_Å": {"Cu–O": 1.98, "U–O": 2.02, "Ba–O": 2.89}, "neighbours": {"Ba": "12 O (4 at 2.89 and 8 at 3.02 Å) [BaO₁₂ cuboctahedron]", "Cu": "6 O (4 at 1.98 and 2 at 2.44 Å) [CuO₆ octahedron, uneven bonds]", "U": "6 O (2 at 2.02 and 4 at 2.10 Å) [UO₆ octahedron]", "O1": "1 U at 2.02 Å, 1 Cu at 2.44 Å and 4 Ba at 2.89 Å", "O2": "1 Cu at 1.98 Å, 1 U at 2.10 Å and 4 Ba at 3.02 Å"}, "shortest_distances_of_other_pairs_Å": {"Ba–Cu": 3.65, "Ba–U": 3.65}, "lowest_mixture_of_other_formulas": [{"formula": "Ba2UO5", "space_group": "C2/c", "share_of_atoms": 0.8, "formation_energy_eV_per_atom": -3.374, "structure_is_from": "Alexandria"}, {"formula": "CuO", "space_group": "C2/c", "share_of_atoms": 0.2, "formation_energy_eV_per_atom": -0.771, "structure_is_from": "the Materials Project"}], "energy_above_that_mixture_meV_per_atom": 21}, "notes_on_the_results": {"notes": ["Through its 12 O, Ba shares faces with 6 Ba, 4 Cu and 4 U, and corners with 12 Ba. Through its 6 O, Cu shares faces with 8 Ba, and corners with 6 U. Through its 6 O, U shares faces with 8 Ba, and corners with 6 Cu.", "Another structure of this formula, one from the Materials Project in space group I4/m, is level with the crystal, and has nearly the same volume.", "The relaxed crystal is itself among the listed phases, one from the Materials Project, and the Materials Project or the COD lists a sample in its space group.", "Without a U, the gap in r²SCAN of a compound with moments on an open d shell can be several times too narrow."]}, "run_times": {"relaxation_and_ground_state": ["The learned potential PET-OMat, first guess at the structure, which DFT may not use (10 atoms): 8 s on 4 vCPUs (Intel Xeon).", "r²SCAN single point, 9 runs: from 7 s (10 atoms, 75 k-points, light settings) to 22 s (10 atoms, 432 k-points, spin-polarised) on 4 vCPUs (AMD EPYC), summing to 2.2 min.", "r²SCAN single point (20 atoms, 216 k-points, spin-polarised): 21 s on 16 vCPUs (AMD EPYC).", "r²SCAN relaxation (10 atoms, 75 k-points, spin-polarised, 8 steps): 64 s on 4 vCPUs (AMD EPYC).", "r²SCAN single point with band energies, 3 runs (20 atoms, 216 k-points, spin-polarised): from 26 s (bands at 34 k-points) to 34 s (bands at 60 k-points) on 16 vCPUs (AMD EPYC), summing to 87 s.", "r²SCAN single point with band energies (20 atoms, 32 k-points, bands at 11 k-points, spin-polarised): 28 s on 4 vCPUs (AMD EPYC).", "r²SCAN+SOC single point with band energies, 2 runs (20 atoms, 32 k-points): 25 s (bands at 11 k-points) and 31 s (with a search for the band edges over many further k-points) on 16 vCPUs (AMD EPYC).", "Together these used 59 vCPU-minutes."]}}